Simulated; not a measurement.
{"fragment": "CH2CH2OH", "formula": "C2H5O", "covered_by": "C6H6*, 3 in the cell, or 1.7 a nm²", "abbreviations": {"C6H6": "benzene, C6H6"}, "face": "Mo(110)", "about": "Part of a network of reactions for the thermal atomic layer deposition of Mo on itself. The slab was cut from the crystal at rev-vdW-DF2's lattice (a = 3.149 Å), and is 6.7 Å thick, with its lowest 50% of atoms held. In rev-vdW-DF2's tests of this slab with Cl, CO and an adatom, a finer k-mesh than the energies' moved an energy of adsorption by up to 0.03 eV (1.5%), a wider cell (where the site was the same) by 0.02 eV (0.8%), and more held layers by 0.02 eV (0.9%), where the percentages are of those energies' mean size. ", "method": "Plane-wave PAW DFT in our DFT code. rev-vdW-DF2 made the structures and vibrations, from starts that learned potentials proposed, and r²SCAN+rVV10, optB88-vdW and RPBE are single points on those structures. optB88-vdW is close kin to rev-vdW-DF2, so their agreement shows little. RPBE has no dispersion, so it binds large fragments too weakly, to the slab and to each other. A star marks what is adsorbed. Energies are electronic, with no zero-point energy unless they say so. PET-MAD ran with D3 dispersion. The slab is Mo100, with its lowest 50 atoms held, in a cell of 1.75 nm² by 22.5 Å, with a dipole correction. Its k-mesh is 2×2 shifted for structures and 3×3 for energies, which are extrapolated from a Gaussian smearing of 0.2 eV. Each energy had a search for lower electronic states. rev-vdW-DF2's also tested for a magnet, and the other methods have spin only where it found one. In a bond or a structure the slab's atoms are marked (s) and the layer's (l), and z is from the slab's highest atom under the layer alone. Atoms count as bonded within 1.22 times the sum of their covalent radii plus 0.1 Å, and hollows of different stacking aren't told apart. Wavenumbers are with the slab held still, so by the reduced mass the stretch of a bond to one of its atoms is too low, by up to about half where that atom is much the lighter. The layer is held still too, so the stretch of a heavy atom's bond to one of its light atoms can be several times too low. The layer's copies are spectators, and whatever the equation names is added to them. Every structure has that same count, which stay whole on the slab but are arranged anew, and its energy is taken against the layer alone, as its own search arranged it, which needn't be the lowest way. What is added can squeeze the spectators into the rest of a small cell, which can cost more than on a wide face at this coverage. Only a metal atom that is added, bare or in a complex, may bond to spectators, and not if one of its ligands is their like. Any other bond to one counts as another species, and so as another step. Whether such a layer would form, or last at a process's temperature, isn't tested here.", "the_layer_alone_in_rev-vdW-DF2": {"copies_by_their_bonds": {"C to 1 Mo (×3); C to 2 Mo (×2); C to 3 Mo": 3}}, "known_errors": ["Against 9 binding energies of H, O and small molecules on Ru, Rh and Ir, derived from measurements, the mean absolute error was 0.33 eV (29% of the mean size) in rev-vdW-DF2, 0.49 (43%) in r²SCAN+rVV10, 0.33 (29%) in optB88-vdW and 0.29 (25%) in RPBE. In rev-vdW-DF2, all of them were too strong. RPBE's error is mostly that of NH₃ and two alkanes, which it binds too weakly or not at all. In rev-vdW-DF2, 7 differences between them of over 0.2 eV (0.61 on average) were 25% off, and 100% had the right sign. So rev-vdW-DF2 missed our pass mark (0.2 eV and 25%, with differences under 50% off and 85% right in sign). Trends between faces are barely tested. No measured case had a halogen, a precursor or a large ligand, or was on Mo or a compound.", "That check is of clean faces. Among spectators only two values were checked, water's binding among O on Ru and CO's barrier to burning among O on Rh (with 0.44 of a layer, against the measured 0.5), and the mean absolute error was 0.18 eV (20% of the mean size) in rev-vdW-DF2, 0.33 (37%) in r²SCAN+rVV10, 0.18 (21%) in optB88-vdW and 0.27 (30%) in RPBE. These are too few for a pass.", "A lower arrangement may exist. A fragment that is no step's reactant has seldom had such a start.", "Of 161 random states and tops on covered faces, a search twice as long from another seed found one lower by over 0.1 eV for 29 (18%), by 1.12 eV at most, and only a higher one for 25. It found one for 1 of the 2 that had none.", "In 14 random cases with no spin in the narrower cells, VASP's r²SCAN+rVV10 gave the saddles' heights over their two ends within 0.008 eV of this program's on average (1.0% of their mean size), and 0.04 eV at worst."], "search": "The learned potential PET-MAD relaxed 73 starts, and then 32 changes to the lowest. Some were set aside, as a spectator broke up (8 starts); it bonded to a spectator (6 starts); it broke up (4 starts). Another learned potential relaxed the lowest again. DFT relaxed 4 of the proposed structures.", "reaction": "2 CH4(g) + H2O(g) → CH2CH2OH* + 2.5 H2(g)", "its_energy_eV": {"covered": {"rev-vdW-DF2": 1.11, "r²SCAN+rVV10": 1.2, "optB88-vdW": 1.07, "RPBE": 2.46, "range": "1.39 eV, 95% of their mean size (0.13 eV without RPBE)", "signs": "agree"}, "clean": {"rev-vdW-DF2": 0.9, "r²SCAN+rVV10": 0.91, "optB88-vdW": 0.89, "RPBE": 2.19}}, "rise_from_the_clean_face_eV": {"rev-vdW-DF2": 0.22, "r²SCAN+rVV10": 0.29, "optB88-vdW": 0.18, "RPBE": 0.27, "range": "0.11 eV, 46% of their mean size (0.11 eV without RPBE)", "signs": "agree"}, "in_rev-vdW-DF2": {"bonded": "C to 2 Mo; H to 1 Mo; O to 1 Mo", "bonded_on_the_clean_face": "C to 2 Mo; H to 1 Mo; O to 2 Mo", "bonds_to_the_slab_Å": {"C1–Mo(s)": [2.28, 2.47], "H3–Mo(s)": [2.13], "O7–Mo(s)": [2.32]}, "own_bonds_Å": {"C1–H2": 1.11, "C1–H3": 1.14, "C1–C4": 1.52, "C4–H5": 1.11, "C4–H6": 1.1, "C4–O7": 1.46, "O7–H8": 0.99}, "bader_charge_e": -0.55, "bader_charges_e": {"C1": -0.38, "H2": 0.0, "H3": -0.06, "C4": 0.43, "H5": -0.0, "H6": 0.02, "O7": -1.08, "H8": 0.52}, "work_function_eV": {"the_layer_alone": 3.73, "with_it": 3.57}, "wavenumbers_cm-1": "99 120 150 227 249 341 409 448 560 833 907 975 1038 1100 1215 1290 1316 1345 1425 2550 2888 2896 2997 3350", "to_the_nearest_spectators_Å": ["H8–H(l) 2.65", "H3–H(l) 2.65", "O7–H(l) 2.84"], "structure_Å": "C1 0.00 0.00 1.90; H2 -0.41 0.93 2.34; H3 1.12 0.16 2.01; C4 -0.40 -1.16 2.80; H5 0.13 -1.16 3.77; H6 -1.48 -1.12 2.99; O7 -0.18 -2.48 2.20; H8 0.80 -2.61 2.13; Mo(s) -1.17 0.08 -0.06; Mo(s) 1.48 0.00 -0.08; Mo(s) -0.31 -2.56 -0.11; H(l) 0.91 -5.25 2.15; H(l) 3.67 0.50 2.68; H(l) -1.28 -5.07 2.60"}, "notes": ["Some of the clean face's values are from a cell of another width."], "run_times": ["a search for a fragment's layers with the learned potential PET-MAD (172 atoms): 2,164 s on 16 vCPUs (Intel Xeon).", "anneals by molecular dynamics, and relaxations with a learned potential, and not DFT (136 atoms): 90 s on one shared H100.", "relaxations with a learned potential, and not DFT, 2 runs (136 to 144 atoms): 2 s each on one shared H100.", "rev-vdW-DF2 relaxation of a slab in our DFT code, 8 runs (136 to 144 atoms): 226 to 888 s each on 16 vCPUs (AMD EPYC, Intel Xeon).", "rev-vdW-DF2 single point on a slab in our DFT code, with a search for lower electronic states, 4 runs (136 to 144 atoms): 117 to 1,660 s each on 16 vCPUs (AMD EPYC, Intel Xeon).", "a search for a fragment's poses with the learned potential PET-MAD (108 atoms): 536 s on 16 vCPUs (AMD EPYC).", "a search for a fragment's poses among spectators with the learned potential PET-MAD (144 atoms): 846 s on 16 vCPUs (Intel Xeon).", "r²SCAN+rVV10 single point on a slab in our DFT code, with a search for lower electronic states, 2 runs (136 to 144 atoms): 258 to 536 s each on 16 vCPUs (AMD EPYC, Intel Xeon).", "optB88-vdW single point on a slab in our DFT code, with a search for lower electronic states, 2 runs (136 to 144 atoms): 141 to 295 s each on 16 vCPUs (Intel Xeon).", "RPBE single point on a slab in our DFT code, with a search for lower electronic states, 2 runs (136 to 144 atoms): 91 to 97 s each on 16 vCPUs (AMD EPYC, Intel Xeon).", "rev-vdW-DF2 force constants of an adsorbate by finite differences in our DFT code, 2 runs (144 atoms): 786 to 969 s each on 16 vCPUs (AMD EPYC, Intel Xeon)."]}